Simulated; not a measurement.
{"formula": "Na2Ca3PbO6", "space_group": "C2/m", "property": "Bader charges", "method": {"name": "r²SCAN, with Bader's analysis of the density", "program": "our DFT code", "known_error": "In our tests on over 100 crystals, our DFT code's and VASP's mean charges of an element differed by 0.01 e in the median, and by about 0.3 e at most, in perchlorates, where our DFT code's match a calculation with all the electrons."}, "notes": ["A Bader charge is not an oxidation state: in a salt it's usually smaller, and in an alloy it also counts how the atoms share the space.", "Our own script averages the atoms' charges, and gives any maximum of the density on a bond between two like atoms of a non-metal or metalloid to those atoms.", "The values leave out spin–orbit coupling.", "The remaining notes are on the crystal's structure and ground state.", "The gap in r²SCAN is typically 20 to 30% too narrow, by our tests."], "values": {"mean_charges_e": {"Na": 0.86, "Ca": 1.54, "Pb": 1.95, "O": -1.38}, "mean_basin_volumes_Å3": {"Na": 7.8, "Ca": 11.5, "Pb": 14.9, "O": 15.7}}, "structure": {"cell": {"a": 5.866, "b": 10.13, "c": 5.709, "beta": 110.02}, "sites": [["Na", "4g", 0, 0.1661, 0], ["Ca", "2c", 0, 0, 0.5], ["Ca", "4h", 0, 0.3279, 0.5], ["Pb", "2b", 0, 0.5, 0], ["O", "4i", 0.2774, 0, 0.2462], ["O", "8j", 0.2397, 0.3446, 0.2527]], "relaxed_in": "r²SCAN", "starting_structure": "a calculated one from the Alexandria database"}, "ground_state": {"method": "r²SCAN", "program": "our DFT code", "energy_above_hull_meV_per_atom": 25, "magnetic_order": "none"}, "run_times": {"this_property": ["Our DFT code, r²SCAN single point with Bader charges (12 atoms, 294 k-points): 25 s on 4 vCPUs (Intel Xeon)."]}}